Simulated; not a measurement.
{"material": "I4/mcm W₅Si₃(110) on Fm-3m CoSi₂(111)", "family": "joints between two conductors", "design": {"substrate": "CoSi2", "film": "W5Si3", "fit": 1}, "method": "One abrupt interface between two stoichiometric slabs in vacuum, at 0 K, with the film strained to the substrate. Each crystal was relaxed beforehand in r²SCAN+rVV10 in VASP. The learned potential PET-MAD ranked its faces and endings, and with D3 chose the arrangement, and but for a ferromagnet set the film's thinning and inner displacements and each slab's far face, which DFT holds as they are. r²SCAN+rVV10 in our DFT code (PAW, 480 eV, dipole correction) relaxed up to 6 Å on each side of the interface, and the same atoms of each slab alone, for up to three pairs of endings. The values are those of the pair with the highest work of separation less what its two cuts cost in the potential.", "check_against_measurements": {"summary": "The works were compared with published values for 30 pairs. The 6 pairs of solid elements, whose values rest on estimated surface energies, were 0.27 J/m² off (root mean square), but the 24 of a metal on a carbide, nitride or boride, mostly measured as liquid drops and then raised by 28% (the median by which the solid metals' calculated surface energies exceed their liquids' measured surface tensions), were 1.3 J/m² too high on average, and their differences hardly beat predicting none (1.15 against 1.26 J/m²). The work functions of 41 faces, nearly all of elements, were 0.31 eV off, and 0.11 eV too low on average. Works between other compounds, and the distance, are unchecked. About a fifth of the library was added after this comparison: most of its magnets, ordered alloys and semimetals, every crystal of over 24 atoms, and those with Pr, Nd or a noble gas.", "properties": {"work of separation": {"bar": "missed, with an error in a change of 1.18 J/m², against a bar of 0.45 and 1.44 for predicting no change", "least_change_taken_as_resolved": "1.45 J/m²"}, "contact potential": {"bar": "missed, with an error in a change of 0.41 eV, against a bar of 0.30 and 0.82 for predicting no change", "least_change_taken_as_resolved": "0.45 eV"}}}, "known_limit": "Where a line on other endings gives only their values, their warnings weren't printed. Such an ending may have a field, charge in its bands, next to no gap or rearranged atoms, as about half of those in a test of junctions did.", "warnings": ["Nothing tests whether the two crystals would react, or whether this interface could be grown. Other faces, endings or oxygen contents can give very different values."], "substrate": {"formula": "CoSi2", "space_group": "Fm-3m", "lattice_lengths_A": [5.308, 5.308, 5.308], "face": "(111)", "cells_in_the_ending": 1, "outer_planes_before_relaxing": "Si, Co at 0.8 Å, Si at 1.5 Å", "bare_work_function_eV": 5.22}, "film": {"formula": "W5Si3", "space_group": "I4/mcm", "lattice_lengths_A": [9.595, 9.595, 4.925], "face": "(110)", "cells_in_the_ending": 1, "outer_planes_before_relaxing": "W₂Si, W₂ at 1.0 Å, W₂Si₂ at 2.4 Å", "bare_work_function_eV": 4.71}, "fit": "3 cells of W₅Si₃(110) on 8 of CoSi₂(111), with [1-1-3] along [2-31], in 97.6 Å² and 192 atoms; the film is strained by +1.6% and −4.2% in the plane and +1.4% along its normal", "values": {"work_of_separation_J_per_m2": 3.65, "shortest_distance_across_A": 2.26, "contact_potential_eV": -0.51}, "standard_errors": {}, "definitions": {"work_of_separation_J_per_m2": "The energy to part the interface into two relaxed slabs, with the film still strained.", "shortest_distance_across_A": "The shortest distance between an atom of the substrate and one of the film.", "contact_potential_eV": "The film's work function less the substrate's, on the bare faces that join."}, "search": ["the learned potential PET-MAD, with D3's dispersion, relaxed 30 placings of 3 pairs of endings, and has a work of separation of 3.75 J/m² for this one", "CoSi₂ ends, before relaxing and in one cell of its face, in Si, Co at 0.8 Å, Si at 1.5 Å", "W₅Si₃ ends, before relaxing and in one cell of its face, in W₂Si, W₂ at 1.0 Å, W₂Si₂ at 2.4 Å"], "other_endings": ["in the same DFT with W₅Si₃ ending in Si, W₂Si at 1.0 Å, W₂ at 2.0 Å, which ranks 0.73 J/m² behind: contact potential −0.33 eV and work of separation 2.92 J/m²", "in the same DFT with W₅Si₃ ending in Si₂, W₂Si at 1.0 Å, W₂ at 2.0 Å, which ranks 1.24 J/m² behind: contact potential −0.46 eV and work of separation 2.43 J/m²"], "bonding": "shortest distance across 2.26 Å (Si–Si, the film's atom first); contacts within 1.17 times their covalent radii and 0.7 Å of both atoms' shortest: Si–Si 2.0 per nm² at 2.26–2.27 Å, Si–Co 3.1 per nm² at 2.36–2.77 Å, W–Si 19.5 per nm² at 2.49–2.97 Å, W–Co 10.2 per nm² at 2.62–3.12 Å", "structure": {"cell_A": [[-1.877, 9.751, 0.0], [-9.383, -3.25, 0.0], [0.0, 0.0, 38.4]], "symbols": "Si Co Si Si Co Si Si Co Si Si Co Si Si Co Si Si Co Si Si Co Si Si Co Si Si Co Si Si Co Si Si Co Si Si Co Si Si Co Si Si Co Si Si Co Si Si Co Si Si Co Si Si Co Si Si Co Si Si Co Si Si Co Si Si Co Si Si Co Si Si Co Si Si Co Si Si Co Si Si Co Si Si Co Si Si Co Si Si Co Si Si Co Si Si Co Si Si Si W W Si W W W W Si Si W W Si W W Si Si W W Si W W W W Si Si W W Si W W Si Si W W Si W W W W Si Si W W Si W W Si Si W W Si W W W W Si Si W W Si W W Si Si W W Si W W W W Si Si W W Si W W Si Si W W Si W W W W Si Si W W Si W W", "substrate_atoms": 96, "positions_from_the_learned_potential_A": [[-7.51, 2.17, 6.78], [-7.51, -0.0, 7.4], [-5.63, 1.08, 8.18], [-7.51, 0.0, 9.7], [-5.64, 1.08, 10.47], [-7.51, 2.17, 11.24], [-5.65, 1.06, 12.76], [-7.51, 2.16, 13.51], [-7.51, 0.0, 14.25], [-7.56, 2.17, 15.77], [-7.49, -0.0, 16.56], [-5.65, 1.01, 17.06], [-9.39, 5.42, 6.78], [-9.39, 3.25, 7.4], [-7.51, 4.33, 8.18], [-9.39, 3.25, 9.7], [-7.51, 4.33, 10.47], [-9.39, 5.42, 11.24], [-7.51, 4.34, 12.76], [-9.37, 5.45, 13.55], [-9.38, 3.26, 14.21], [-9.32, 5.45, 15.77], [-9.4, 3.28, 16.48], [-7.71, 4.34, 17.59], [-3.76, 2.17, 6.78], [-3.76, -0.0, 7.4], [-1.88, 1.08, 8.18], [-3.76, 0.0, 9.7], [-1.88, 1.08, 10.47], [-3.76, 2.17, 11.24], [-1.88, 1.08, 12.76], [-3.79, 2.13, 13.55], [-3.74, -0.01, 14.32], [-3.77, 2.09, 15.77], [-3.72, -0.06, 16.78], [-2.0, 1.27, 17.6], [-5.64, 5.42, 6.78], [-5.63, 3.25, 7.4], [-3.76, 4.33, 8.18], [-5.63, 3.25, 9.7], [-3.76, 4.33, 10.47], [-5.63, 5.42, 11.24], [-3.77, 4.31, 12.76], [-5.63, 5.4, 13.58], [-5.66, 3.23, 14.31], [-5.7, 5.41, 15.81], [-5.69, 3.22, 16.68], [-3.74, 4.34, 16.94], [-5.64, -1.08, 6.78], [-7.51, 6.5, 7.4], [-5.63, 7.58, 8.18], [-7.51, 6.5, 9.7], [-5.64, 7.58, 10.47], [-5.63, -1.08, 11.24], [-5.61, 7.57, 12.77], [-5.6, -1.1, 13.57], [-7.49, 6.49, 14.32], [-5.54, -1.13, 15.78], [-7.45, 6.49, 16.76], [-5.64, 7.57, 17.48], [-9.39, -1.08, 6.78], [-1.88, 9.75, 7.4], [-7.51, -2.17, 8.18], [-0.0, 0.0, 9.7], [-7.51, -2.17, 10.47], [-9.39, -1.08, 11.24], [-7.5, -2.15, 12.76], [-9.38, -1.08, 13.51], [-9.38, -3.22, 14.31], [-9.42, -1.04, 15.76], [-9.38, -3.2, 16.69], [-7.46, -2.12, 17.01], [-1.88, 5.42, 6.78], [-1.88, 3.25, 7.4], [-9.39, 1.08, 8.18], [-1.88, 3.25, 9.7], [-9.39, 1.08, 10.47], [-1.88, 5.42, 11.24], [-9.4, 1.09, 12.75], [-1.91, 5.44, 13.52], [-1.89, 3.24, 14.2], [-1.85, 5.4, 15.72], [-1.92, 3.23, 16.47], [-9.49, 1.13, 17.3], [-3.76, 8.67, 6.78], [-3.76, 6.5, 7.4], [-1.88, 7.58, 8.18], [-3.76, 6.5, 9.7], [-1.88, 7.58, 10.47], [-3.76, 8.67, 11.24], [-1.87, 7.61, 12.76], [-3.75, 8.67, 13.58], [-3.78, 6.51, 14.3], [-3.79, 8.72, 15.82], [-3.83, 6.54, 16.72], [-1.89, 7.56, 16.94], [-3.39, -0.9, 31.62], [-6.52, 6.69, 31.62], [-9.23, -1.86, 30.48], [-8.81, 6.56, 30.48], [-6.84, -0.36, 30.57], [-4.87, -1.49, 29.53], [-8.8, 0.77, 29.53], [-10.59, 6.14, 28.1], [-7.46, -1.43, 28.1], [-0.61, 1.82, 28.13], [-8.06, 6.13, 28.13], [-8.83, 0.8, 26.73], [-4.84, -1.5, 26.73], [-6.83, -0.35, 25.83], [-8.83, 6.58, 25.72], [-9.21, -1.87, 25.72], [-6.52, 6.69, 24.69], [-3.39, -0.9, 24.69], [-7.94, 0.29, 23.7], [-5.69, -1.01, 23.63], [-8.06, -2.51, 23.56], [-7.96, 6.08, 22.64], [-0.68, 1.85, 22.66], [-7.44, -1.47, 21.22], [-10.61, 6.14, 21.31], [-8.71, 0.72, 21.39], [-4.94, -1.45, 21.17], [-0.75, 1.91, 19.92], [-7.97, 6.11, 19.71], [-8.38, -2.79, 18.97], [-5.71, -1.08, 18.69], [-7.98, 0.28, 19.1], [-0.89, 3.43, 31.62], [-2.14, 1.27, 31.62], [-6.73, 2.47, 30.48], [-4.43, 1.15, 30.48], [-4.34, 3.97, 30.57], [-2.37, 2.85, 29.53], [-6.29, 5.11, 29.53], [-6.21, 0.72, 28.1], [-4.96, 2.9, 28.1], [-7.49, 2.91, 28.13], [-3.68, 0.71, 28.13], [-6.33, 5.13, 26.73], [-2.34, 2.83, 26.73], [-4.33, 3.98, 25.83], [-4.45, 1.16, 25.72], [-6.71, 2.47, 25.72], [-2.14, 1.27, 24.69], [-0.89, 3.44, 24.69], [-5.46, 4.66, 23.65], [-3.21, 3.34, 23.71], [-5.6, 1.77, 23.56], [-3.59, 0.66, 22.65], [-7.55, 2.97, 22.66], [-4.95, 2.91, 21.31], [-6.17, 0.73, 21.2], [-6.26, 5.08, 21.2], [-2.44, 2.87, 21.38], [-7.63, 2.98, 19.92], [-3.65, 0.63, 19.7], [-5.48, 2.24, 18.96], [-3.02, 3.33, 19.07], [-5.42, 4.86, 18.81], [-7.77, 4.52, 31.62], [-9.02, 2.35, 31.62], [-4.23, 6.8, 30.48], [-1.93, 5.48, 30.48], [-1.83, 8.3, 30.57], [-9.25, 3.93, 29.53], [-1.91, -0.31, 29.53], [-3.71, 5.06, 28.1], [-2.45, 7.23, 28.1], [-4.99, 7.24, 28.13], [-1.18, 5.05, 28.13], [-1.95, -0.28, 26.73], [-9.22, 3.91, 26.73], [-1.83, 8.31, 25.83], [-1.95, 5.49, 25.72], [-4.21, 6.8, 25.72], [-9.02, 2.36, 24.69], [-7.77, 4.52, 24.69], [-2.98, 8.95, 23.65], [-10.09, 4.41, 23.71], [-3.09, 6.15, 23.56], [-1.09, 5.0, 22.68], [-5.1, 7.31, 22.65], [-2.46, 7.21, 21.26], [-3.69, 5.07, 21.26], [-1.89, -0.32, 21.2], [-9.31, 3.98, 21.37], [-5.02, 7.27, 19.92], [-0.97, 4.94, 19.87], [-2.97, 6.07, 18.87], [-10.01, 4.27, 19.06], [-3.14, 8.81, 18.82]], "relaxed_positions_A": [[-7.51, 2.17, 6.78], [-7.51, -0.0, 7.4], [-5.63, 1.08, 8.18], [-7.51, 0.0, 9.7], [-5.64, 1.08, 10.47], [-7.51, 2.17, 11.24], [-5.65, 1.08, 12.77], [-7.52, 2.19, 13.51], [-7.54, 0.02, 14.23], [-7.58, 2.21, 15.78], [-7.57, 0.03, 16.53], [-5.74, 1.04, 17.03], [-9.39, 5.42, 6.78], [-9.39, 3.25, 7.4], [-7.51, 4.33, 8.18], [-9.39, 3.25, 9.7], [-7.51, 4.33, 10.47], [-9.39, 5.42, 11.24], [-7.51, 4.35, 12.77], [-9.39, 5.45, 13.54], [-9.39, 3.27, 14.25], [-9.36, 5.47, 15.77], [-9.38, 3.32, 16.56], [-7.63, 4.42, 17.6], [-3.76, 2.17, 6.78], [-3.76, -0.0, 7.4], [-1.88, 1.08, 8.18], [-3.76, 0.0, 9.7], [-1.88, 1.08, 10.47], [-3.76, 2.17, 11.24], [-1.9, 1.07, 12.77], [-3.79, 2.16, 13.54], [-3.77, -0.01, 14.31], [-3.8, 2.1, 15.78], [-3.83, -0.03, 16.69], [-2.01, 1.16, 17.6], [-5.64, 5.42, 6.78], [-5.63, 3.25, 7.4], [-3.76, 4.33, 8.18], [-5.63, 3.25, 9.7], [-3.76, 4.33, 10.47], [-5.63, 5.42, 11.24], [-3.78, 4.33, 12.78], [-5.64, 5.42, 13.59], [-5.67, 3.25, 14.33], [-5.71, 5.47, 15.85], [-5.73, 3.27, 16.72], [-3.76, 4.32, 17.0], [-5.64, -1.08, 6.78], [-7.51, 6.5, 7.4], [-5.63, 7.58, 8.18], [-7.51, 6.5, 9.7], [-5.64, 7.58, 10.47], [-5.63, -1.08, 11.24], [-5.62, 7.57, 12.78], [-5.63, -1.09, 13.52], [-7.51, 6.51, 14.31], [-5.62, -1.09, 15.73], [-7.52, 6.58, 16.69], [-5.65, 7.59, 17.49], [-9.39, -1.08, 6.78], [-1.88, 9.75, 7.4], [-7.51, -2.17, 8.18], [-0.0, 0.0, 9.7], [-7.51, -2.17, 10.47], [-9.39, -1.08, 11.24], [-7.52, -2.15, 12.77], [-9.41, -1.08, 13.51], [-9.41, -3.23, 14.32], [-9.47, -1.05, 15.77], [-9.45, -3.19, 16.69], [-7.53, -2.06, 16.99], [-1.88, 5.42, 6.78], [-1.88, 3.25, 7.4], [-9.39, 1.08, 8.18], [-1.88, 3.25, 9.7], [-9.39, 1.08, 10.47], [-1.88, 5.42, 11.24], [-9.41, 1.1, 12.77], [-1.92, 5.44, 13.56], [-1.9, 3.24, 14.24], [-1.86, 5.4, 15.79], [-1.95, 3.21, 16.54], [-9.5, 1.13, 17.36], [-3.76, 8.67, 6.78], [-3.76, 6.5, 7.4], [-1.88, 7.58, 8.18], [-3.76, 6.5, 9.7], [-1.88, 7.58, 10.47], [-3.76, 8.67, 11.24], [-1.89, 7.6, 12.78], [-3.76, 8.66, 13.58], [-3.78, 6.52, 14.36], [-3.84, 8.7, 15.85], [-3.82, 6.53, 16.86], [-1.88, 7.59, 17.01], [-3.26, -0.97, 31.7], [-6.39, 6.62, 31.69], [-9.1, -1.93, 30.55], [-8.68, 6.5, 30.56], [-6.71, -0.43, 30.65], [-4.74, -1.55, 29.61], [-8.67, 0.71, 29.6], [-10.46, 6.07, 28.18], [-7.33, -1.5, 28.18], [-0.48, 1.76, 28.2], [-7.93, 6.07, 28.21], [-8.7, 0.73, 26.8], [-4.71, -1.57, 26.8], [-6.7, -0.42, 25.91], [-8.7, 6.51, 25.8], [-9.08, -1.93, 25.8], [-6.39, 6.62, 24.77], [-3.26, -0.96, 24.76], [-7.82, 0.23, 23.75], [-5.55, -1.08, 23.68], [-7.93, -2.56, 23.65], [-7.85, 6.03, 22.71], [-0.55, 1.79, 22.74], [-7.32, -1.51, 21.32], [-10.46, 6.08, 21.4], [-8.59, 0.68, 21.43], [-4.81, -1.51, 21.19], [-0.63, 1.81, 19.95], [-7.8, 6.02, 19.74], [-8.12, -2.73, 19.07], [-5.66, -1.08, 18.7], [-7.89, 0.24, 19.13], [-0.76, 3.37, 31.7], [-2.01, 1.2, 31.69], [-6.6, 2.41, 30.55], [-4.31, 1.08, 30.56], [-4.21, 3.91, 30.65], [-2.24, 2.78, 29.61], [-6.16, 5.04, 29.6], [-6.08, 0.66, 28.18], [-4.83, 2.84, 28.18], [-7.36, 2.84, 28.2], [-3.55, 0.65, 28.21], [-6.2, 5.07, 26.8], [-2.21, 2.76, 26.8], [-4.2, 3.91, 25.91], [-4.32, 1.1, 25.8], [-6.58, 2.4, 25.8], [-2.01, 1.21, 24.77], [-0.76, 3.37, 24.76], [-5.34, 4.59, 23.71], [-3.07, 3.27, 23.77], [-5.47, 1.7, 23.64], [-3.48, 0.61, 22.72], [-7.42, 2.9, 22.73], [-4.82, 2.83, 21.39], [-6.06, 0.66, 21.29], [-6.14, 5.02, 21.3], [-2.3, 2.82, 21.42], [-7.48, 2.93, 19.94], [-3.48, 0.55, 19.73], [-5.38, 2.02, 19.05], [-2.9, 3.21, 19.09], [-5.29, 4.65, 18.98], [-7.64, 4.45, 31.7], [-8.89, 2.29, 31.69], [-4.1, 6.74, 30.55], [-1.8, 5.41, 30.56], [-1.7, 8.24, 30.65], [-9.12, 3.87, 29.61], [-1.79, -0.37, 29.6], [-3.58, 4.99, 28.18], [-2.33, 7.17, 28.18], [-4.86, 7.18, 28.2], [-1.05, 4.98, 28.21], [-1.82, -0.35, 26.8], [-9.09, 3.85, 26.8], [-1.7, 8.25, 25.91], [-1.82, 5.43, 25.8], [-4.08, 6.74, 25.8], [-8.89, 2.29, 24.77], [-7.64, 4.46, 24.76], [-2.85, 8.89, 23.71], [-9.96, 4.34, 23.76], [-2.97, 6.09, 23.65], [-0.98, 4.94, 22.73], [-4.96, 7.24, 22.7], [-2.32, 7.15, 21.34], [-3.56, 5.01, 21.34], [-1.76, -0.38, 21.3], [-9.16, 3.92, 21.41], [-4.9, 7.21, 19.9], [-0.84, 4.87, 19.88], [-2.85, 6.02, 18.95], [-9.84, 4.24, 19.09], [-2.87, 8.84, 18.99]], "largest_force_eV_per_A": 0.04}, "run_times": ["structure search with the learned potential PET-MAD and D3 (192 atoms): 495 s on 16 vCPUs (AMD EPYC).", "r²SCAN+rVV10 relaxation of a slab in our DFT code, 7 runs (96 to 192 atoms): 91 to 598 s each on 16 vCPUs (AMD EPYC, Intel Xeon).", "r²SCAN+rVV10 single point of a slab in our DFT code, 3 runs (192 atoms): 317 to 680 s each on 60 vCPUs (AMD EPYC).", "r²SCAN+rVV10 single point of a slab in our DFT code, 4 runs (96 atoms): 53 to 232 s each on 16 vCPUs (AMD EPYC, Intel Xeon)."]}